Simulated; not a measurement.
{"formula": "MnCo", "space_group": "P4/nmm", "property": "magnetic ground state among collinear orders", "method": {"name": "r²SCAN", "program": "dft", "known_error": "On metals of V to Ni other than oxides and halides in our tests, it told rightly whether a magnet has a net moment or is an antiferromagnet in 82 of 96, made strong magnets' net moments 14% too large on average, and gave moments to 13 of 22 that have no magnetic order. Its competing phases and elements may have used any of our builds. Put on one zero, their energies agreed within 0.13 meV per atom in nine of ten, but about one magnetic run in fifty ended in another state."}, "notes": ["The moments are spins alone, and a site's is that within a sphere whose radius is about 0.4 of its atom's shortest bond.", "r²SCAN puts the magnetic metals Cr, Fe and Co too low in energy beside many of their compounds, so one that has been made can seem unstable, most of all where that element is among its competing phases.", "Plain r²SCAN's moments in the antiferromagnetic metals that we tested were about right where the measured ones are large, but 1 to 2 μB too high where those are about 2 μB or less. Plain r²SCAN also gives moments, small or large, to many metals that have no magnetic order.", "r²SCAN's large moments on Mn made several metals' volumes over 5% too large in our tests."], "values": {"magnetic_order": "antiferromagnetic", "kind_of_order_is_decided_in_this_method": true, "net_moment_μB_per_formula_unit": 0.0, "site_moments_μB": {"Mn": [3.47, -3.47], "Co": [2.0, -2.0]}, "list_of_orders": [{"order": "the ground state's order (spins opposed in none of the Co–Co pairs at 2.42 Å, none of the Co–Mn pairs at 2.55 Å and all of the Mn–Mn pairs at 2.56 Å)", "energy_meV_per_magnetic_atom": -188}, {"order": "spins opposed in none of the Co–Co pairs at 2.42 Å, half of the Co–Mn pairs at 2.55 Å and all of the Mn–Mn pairs at 2.56 Å", "energy_meV_per_magnetic_atom": -43}, {"order": "spins opposed in all of the Co–Co pairs at 2.42 Å, none of the Co–Mn pairs at 2.55 Å and all of the Mn–Mn pairs at 2.56 Å", "energy_meV_per_magnetic_atom": -32}, {"order": "parallel spins", "energy_meV_per_magnetic_atom": 0}, {"order": "Co opposed to Mn (spins opposed in none of the Co–Co pairs at 2.42 Å, all of the Co–Mn pairs at 2.55 Å and none of the Mn–Mn pairs at 2.56 Å)", "energy_meV_per_magnetic_atom": 172}]}, "structure": {"origin_choice": 2, "cell": {"a": 2.913, "c": 5.8}, "sites": [["Mn", "2c", 0.25, 0.25, 0.1316], ["Co", "2c", 0.25, 0.25, 0.6099]], "relaxed_in": "r²SCAN", "starting_structure": "a calculated one from the Alexandria database"}, "ground_state": {"method": "r²SCAN", "program": "dft", "energy_above_hull_meV_per_atom": 63}, "notes_on_the_results": {"notes": ["By their coarse meshes of k-points, the list's energies can be several meV off. The list's structure is the one to which the ground state's order relaxed, which favours that order. Once they have relaxed too, others can lie far closer to it.", "The crystal's relaxation began in space group P-3m1 with 4 atoms in the primitive cell, and didn't keep that symmetry, though it ended within 0.03 Å of some that it had lacked.", "Spins are parallel out to 2.55 Å, and opposed in all of the Mn–Mn pairs at 2.56 Å and in none of the Co–Mn pairs at 2.77 Å.", "This is the lowest state found from 45 collinear starts. The list's distances and energies, per Mn or Co atom, are from rougher runs with fewer k-points, on one structure close to the final one. With the two compared states relaxed and with the full k-points, this state lies 124 meV per Mn or Co atom below parallel spins. The list leaves out further states."]}}